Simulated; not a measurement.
{"formula": "SrIn2S4", "space_group": "Fddd", "property": "self-trapping of a carrier as a small polaron", "of": {"carrier": "electron"}, "method": {"name": "r²SCAN+rVV10 supercell at one k-point, searched from several distortions in PBEsol, with the carrier's self-interaction avoided by taking its energy from an orbital of the distorted, neutral cell and its forces from a run with a twentieth of it, and corrected for the cell's size", "program": "VASP 6.6.1, with our DFT code for the permittivities, and pydefect 0.10.1 for the correction", "known_error": "In 34 cases in oxides and halides, of which only three were free holes, it agreed with measurement on whether a carrier traps itself."}, "notes": ["A starting distortion around a single atom was calculated for In, and for no other element.", "Only a few of the crystal's bonds and sites were distorted, so a trap elsewhere isn't ruled out.", "The remaining notes are on the crystal's structure and ground state.", "The gap in r²SCAN+rVV10 is typically 20 to 30% too narrow, by our tests."], "caution": "Some of these results are doubtful; see the notes after them.", "values": {"trapping_energy_eV": 0.0}, "structure": {"origin_choice": 2, "cell": {"a": 13.066, "b": 20.901, "c": 21.098}, "sites": [["Sr", "8a", 0.125, 0.125, 0.125], ["Sr", "8b", 0.125, 0.125, 0.625], ["Sr", "16f", 0.125, 0.3717, 0.125], ["In", "32h", 0.0911, 0, 0.9464], ["In", "32h", 0.1242, 0.2507, 0.488], ["S", "32h", -0.0011, 0.0895, 0.9997], ["S", "32h", 0.006, 0.0016, 0.1565], ["S", "32h", 0.0014, 0.0888, 0.5], ["S", "32h", 0.0182, -0.0014, 0.6628]], "relaxed_in": "r²SCAN+rVV10", "starting_structure": "a measured one from the Crystallography Open Database"}, "ground_state": {"method": "r²SCAN+rVV10", "program": "our DFT code", "energy_above_hull_meV_per_atom": 0, "magnetic_order": "none"}, "notes_on_the_results": {"notes": ["The supercell has 56 atoms, and its images lie 12.3 Å apart. In that cell, at one mean-value k-point, away from Γ, VASP relaxed three starting distortions with PBEsol, and then with r²SCAN+rVV10 the two lowest that stayed localised. In r²SCAN+rVV10, at that k-point, the undistorted cell's lowest empty orbital is 55% on S and 43% on In, counting only what lies within spheres about the atoms, which would miss much of it if it is s-like.", "No self-trapped electron was found. Held on a single In (one with 4 S neighbours), it costs 0.06 eV more than a free electron at the conduction-band bottom, and is on the verge of spreading out. So the trapping energy is given as 0, though that cost is within this method's error. A large polaron, wider than the cell, isn't ruled out."]}, "run_times": {"this_property": ["Our DFT code, r²SCAN single point, 2 runs (56 atoms): 15 s (2×2×2 k-mesh) and 24 s (3×3×3 k-mesh) on 16 vCPUs (AMD EPYC).", "Our DFT code, r²SCAN single point with band energies, 2 runs (56 atoms, 2×2×2 k-mesh): 33 s (bands at 11 k-points) and 68 s (bands at 36 k-points) on 16 vCPUs (AMD EPYC).", "Our DFT code, r²SCAN DFPT Γ-point phonons, permittivity and Born charges with their ground state (56 atoms, 16 k-points, further k-points of its own for the field's response): 10 min on 16 vCPUs (AMD EPYC).", "pydefect, finite-size charge corrections, 5 runs: 2 to 3 s each on 4 vCPUs (Intel Xeon), summing to 14 s."]}}